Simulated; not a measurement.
{"series": "Ions by the loss of NMe2 from ZrCl₃₋ₙ(NMe2)ₙ, in the gas", "what_changes": "the number of Cl ligands that NMe2 replaces, n", "about": "These values are gathered from the members' own records, and the series may have further members that aren't given here. A pair of members is compared in the methods that have both. The methods disagree on it if two put it in opposite orders, each by more than any stated margin, and it's otherwise too close to tell if one is within that margin. Signs are counted likewise. A percentage is null where the mean size is within the margin. Agreement between methods doesn't show that they're right.", "quantities": [{"quantity": "the threshold at 0 K of dissociative attachment, with the electron on what is lost, in eV", "methods_and_checks": ["A threshold is the least energy that an electron has to bring for the parts at rest, with no barrier or resonance calculated, and a negative one means that the step gives out energy. Single points in PySCF, in a triple-zeta basis with diffuse functions (quadruple zeta for CCSD(T)), on ωB97X-D3(BJ) structures, with a shared spin–orbit shift and, unless the value is vertical, zero-point energy. A member may never have been made. Each ion has the lowest form that any start reached. Other isomers weren't searched for, and may lie lower. Thresholds of attachment aren't checked against measurements."], "members": [{"member": "e⁻ + ZrCl2(NMe2) → ZrCl2 + NMe2⁻", "ωB97M-V": 3.63, "PBE0-D3(BJ)": 3.62, "r²SCAN-D4": 3.56, "B2GP-PLYP-D3(BJ)": 3.77, "CCSD(T)": 3.76}, {"member": "e⁻ + ZrCl(NMe2)2 → ZrCl(NMe2) + NMe2⁻", "note": "The methods disagree on the spin of ZrCl(NMe2): the singlet is lower in ωB97M-V, by up to 0.02 eV. The relaxed ZrCl(NMe2) is taken as the triplet in every method.", "ωB97M-V": 3.57, "PBE0-D3(BJ)": 3.51, "r²SCAN-D4": 3.42, "B2GP-PLYP-D3(BJ)": 3.68}, {"member": "e⁻ + Zr(NMe2)3 → Zr(NMe2)2 + NMe2⁻", "note": "The methods disagree on the spin of Zr(NMe2)2: the triplet is lower in r²SCAN-D4, by up to 0.03 eV. The relaxed Zr(NMe2)2 is taken as the singlet in every method. In ωB97M-V, Zr(NMe2)2 is a mixture of spins (⟨S²⟩ is 0.52, against 0.00 for a pure singlet), and no energy is corrected for that.", "ωB97M-V": 3.38, "PBE0-D3(BJ)": 3.4, "r²SCAN-D4": 3.31, "B2GP-PLYP-D3(BJ)": 3.55}], "agreement": {"margin": 0.05, "all methods": {"on_each_member's_sign": {"agree": 3, "disagree": 0}, "on_each_pair's_order": {"agree": 3, "disagree": 0}}, "PBE0-D3(BJ) against ωB97M-V": {"on_each_member's_sign": {"agree": 3, "disagree": 0}, "on_each_pair's_order": {"agree": 3, "disagree": 0}, "mean_difference": -0.0167, "mean_absolute_difference_as_percent_of_the_mean_size": 0.9, "mean_absolute_difference_in_changes_between_members_as_percent_of_their_mean_size": 32.0}, "r²SCAN-D4 against ωB97M-V": {"on_each_member's_sign": {"agree": 3, "disagree": 0}, "on_each_pair's_order": {"agree": 3, "disagree": 0}, "mean_difference": -0.0967, "mean_absolute_difference_as_percent_of_the_mean_size": 2.7, "mean_absolute_difference_in_changes_between_members_as_percent_of_their_mean_size": 32.0}, "B2GP-PLYP-D3(BJ) against ωB97M-V": {"on_each_member's_sign": {"agree": 3, "disagree": 0}, "on_each_pair's_order": {"agree": 3, "disagree": 0}, "mean_difference": 0.14, "mean_absolute_difference_as_percent_of_the_mean_size": 4.0, "mean_absolute_difference_in_changes_between_members_as_percent_of_their_mean_size": 24.0}}}, {"quantity": "the threshold at 0 K of dissociative ionisation, in eV", "methods_and_checks": ["A threshold is the least energy that an electron has to bring for the parts at rest, with no barrier or resonance calculated, and a negative one means that the step gives out energy. Single points in PySCF, in a triple-zeta basis with diffuse functions (quadruple zeta for CCSD(T)), on ωB97X-D3(BJ) structures, with a shared spin–orbit shift and, unless the value is vertical, zero-point energy. A member may never have been made. Each ion has the lowest form that any start reached. Other isomers weren't searched for, and may lie lower. The check that follows covers only the members that are marked as within it. On 16 measured thresholds of dissociative ionisation (of halomethanes, three hydrides and three carbonyls), ωB97M-V is off by a mean of 0.25 eV (2.1%), which passes the limit of 3% that was set beforehand, as do its trends."], "members": [{"member": "e⁻ + ZrCl2(NMe2) → ZrCl2⁺ + NMe2 + 2 e⁻", "ωB97M-V": 11.29, "PBE0-D3(BJ)": 11.24, "r²SCAN-D4": 11.16, "B2GP-PLYP-D3(BJ)": 11.47, "CCSD(T)": 11.52}, {"member": "e⁻ + ZrCl(NMe2)2 → ZrCl(NMe2)⁺ + NMe2 + 2 e⁻", "ωB97M-V": 10.16, "PBE0-D3(BJ)": 10.09, "r²SCAN-D4": 9.98, "B2GP-PLYP-D3(BJ)": 10.26}, {"member": "e⁻ + Zr(NMe2)3 → Zr(NMe2)2⁺ + NMe2 + 2 e⁻", "ωB97M-V": 9.33, "PBE0-D3(BJ)": 9.2, "r²SCAN-D4": 9.14, "B2GP-PLYP-D3(BJ)": 9.34}], "agreement": {"margin": 0.05, "all methods": {"on_each_member's_sign": {"agree": 3, "disagree": 0}, "on_each_pair's_order": {"agree": 3, "disagree": 0}}, "PBE0-D3(BJ) against ωB97M-V": {"on_each_member's_sign": {"agree": 3, "disagree": 0}, "on_each_pair's_order": {"agree": 3, "disagree": 0}, "mean_difference": -0.0833, "mean_absolute_difference_as_percent_of_the_mean_size": 0.8, "mean_absolute_difference_in_changes_between_members_as_percent_of_their_mean_size": 4.1}, "r²SCAN-D4 against ωB97M-V": {"on_each_member's_sign": {"agree": 3, "disagree": 0}, "on_each_pair's_order": {"agree": 3, "disagree": 0}, "mean_difference": -0.167, "mean_absolute_difference_as_percent_of_the_mean_size": 1.6, "mean_absolute_difference_in_changes_between_members_as_percent_of_their_mean_size": 3.1}, "B2GP-PLYP-D3(BJ) against ωB97M-V": {"on_each_member's_sign": {"agree": 3, "disagree": 0}, "on_each_pair's_order": {"agree": 3, "disagree": 0}, "mean_difference": 0.0967, "mean_absolute_difference_as_percent_of_the_mean_size": 0.9, "mean_absolute_difference_in_changes_between_members_as_percent_of_their_mean_size": 8.7}}}, {"quantity": "the threshold at 0 K of dissociative attachment, with the electron on what remains, in eV", "methods_and_checks": ["A threshold is the least energy that an electron has to bring for the parts at rest, with no barrier or resonance calculated, and a negative one means that the step gives out energy. Single points in PySCF, in a triple-zeta basis with diffuse functions (quadruple zeta for CCSD(T)), on ωB97X-D3(BJ) structures, with a shared spin–orbit shift and, unless the value is vertical, zero-point energy. A member may never have been made. Each ion has the lowest form that any start reached. Other isomers weren't searched for, and may lie lower. Thresholds of attachment aren't checked against measurements."], "members": [{"member": "e⁻ + ZrCl2(NMe2) → ZrCl2⁻ + NMe2", "ωB97M-V": 2.54, "PBE0-D3(BJ)": 2.75, "r²SCAN-D4": 2.64, "B2GP-PLYP-D3(BJ)": 2.76, "CCSD(T)": 2.68}, {"member": "e⁻ + ZrCl(NMe2)2 → ZrCl(NMe2)⁻ + NMe2", "ωB97M-V": 3.11, "PBE0-D3(BJ)": 3.2, "r²SCAN-D4": 3.12, "B2GP-PLYP-D3(BJ)": 3.3}, {"member": "e⁻ + Zr(NMe2)3 → Zr(NMe2)2⁻ + NMe2", "note": "In the reference determinant of B2GP-PLYP-D3(BJ), Zr(NMe2)2⁻ is a mixture of spins (⟨S²⟩ is 0.98, against 0.75 for a pure doublet), which makes B2GP-PLYP-D3(BJ) less sure.", "ωB97M-V": 3.49, "PBE0-D3(BJ)": 3.48, "r²SCAN-D4": 3.4, "B2GP-PLYP-D3(BJ)": 3.69}], "agreement": {"margin": 0.05, "all methods": {"on_each_member's_sign": {"agree": 3, "disagree": 0}, "on_each_pair's_order": {"agree": 3, "disagree": 0}}, "PBE0-D3(BJ) against ωB97M-V": {"on_each_member's_sign": {"agree": 3, "disagree": 0}, "on_each_pair's_order": {"agree": 3, "disagree": 0}, "mean_difference": 0.0967, "mean_absolute_difference_as_percent_of_the_mean_size": 3.4, "mean_absolute_difference_in_changes_between_members_as_percent_of_their_mean_size": 23.2}, "r²SCAN-D4 against ωB97M-V": {"on_each_member's_sign": {"agree": 3, "disagree": 0}, "on_each_pair's_order": {"agree": 3, "disagree": 0}, "mean_difference": 0.00667, "mean_absolute_difference_as_percent_of_the_mean_size": 2.2, "mean_absolute_difference_in_changes_between_members_as_percent_of_their_mean_size": 20.0}, "B2GP-PLYP-D3(BJ) against ωB97M-V": {"on_each_member's_sign": {"agree": 3, "disagree": 0}, "on_each_pair's_order": {"agree": 3, "disagree": 0}, "mean_difference": 0.203, "mean_absolute_difference_as_percent_of_the_mean_size": 6.7, "mean_absolute_difference_in_changes_between_members_as_percent_of_their_mean_size": 3.2}}}]}